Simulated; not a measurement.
{"material": "amorphous In₁₄Ge₉Sn₆Se₇₁", "family": "infrared chalcogenide glasses", "design": {"base": "Se", "second": "Sn", "second_percent": 6, "third": "Ge", "third_percent": 9, "fourth": "In", "fourth_percent": 14}, "nominal_atomic_percent": {"Ge": 9.0, "In": 14.0, "Se": 71.0, "Sn": 6.0}, "method": "One cell of this glass, which learned potentials quenched from the melt and DFT then relaxed. One cell's values scatter about the glass's. The melts were cooled under a load, which was chosen to bring six trial glasses near their measured densities. So fast a quench leaves more disorder than a real glass has, and the composition may really crystallise or unmix. VASP then calculated the cells in r²SCAN+rVV10 at one k-point, without spin. A cell counts as relaxed if no force is over 0.15 eV/Å. A learned potential proposes how the ions follow a strain or a field, and directions in which it slides are pinned. That can leave one cell's modulus a fifth too high. The moduli are Voigt's averages, an upper bound. Neighbours are counted within 0.4 Å of the sum of their covalent radii but not across four-membered rings, and their means are over the atoms. The mean bond length averages each kind of bond's median. The formation energy is from the elements' crystals and molecules, whose runs had their own cutoff and k-meshes, with no correction. The electrons' responses are plain r²SCAN's. The spectrum is of independent electrons on a finer mesh, with the empty bands raised by HSE06's shift. Tauc's line is fitted where α is 100,000 to 400,000 per cm. The index is at 1550 nm, from that spectrum alone. The index leaves out the defects' absorption, below the Tauc gap or under 0.25 eV in r²SCAN. A nearly gapless cell's index can be a fifth from the others'.", "check_against_measurements": {"summary": "Against measurements on chalcogenide films and glasses, this method's mean error, and its root-mean-square error in a change, were: density 3% low and 4% (32 cases, and 1 with no value); Young's modulus 14% low and 20% (32 cases); index 7% high and 11% (18 cases); dielectric constant κ 4% high and 24% (8 cases, and 2 with no value); Tauc gap 22% low and 29% (27 cases). Over amorphous materials of all sorts, they were 1% high and 2% for 50 bond lengths, and 1% high and 13% for 53 coordination numbers. Between like materials the Tauc gap did no better than predicting no change. There were too few cases to judge dielectric constant κ. No formation energy or thermal conductivity was compared.", "properties": {"density": {"bar": "met", "least_change_taken_as_resolved": "10%"}, "Young's modulus": {"bar": "missed, with an error in a change of 20%, against a bar of 13% and 44% for predicting no change", "least_change_taken_as_resolved": "22%"}, "refractive index": {"bar": "missed, with an error in a change of 11%, against a bar of 3.5% and 22% for predicting no change", "least_change_taken_as_resolved": "13%"}, "mean bond length": {"bar": "missed, with an error in a change of 2.7% among films, against a bar of 2% and 22% for predicting no change", "least_change_taken_as_resolved": "4%"}, "mean coordination number": {"bar": "missed, with an error in a change of 13% (15% among films), against a bar of 10% and 69% for predicting no change", "least_change_taken_as_resolved": "17%"}}, "failed": {"Tauc gap, between like materials": "an error in a change of 29%, against a bar of 9% and 24% for predicting no change"}}, "atoms_in_the_cell": {"Ge": 9, "In": 14, "Se": 71, "Sn": 6}, "density_g_per_cm3": 4.882, "youngs_modulus_gpa": 17.543, "mean_coordination": 2.86, "mean_bond_length_angstrom": 2.544, "formation_energy_ev_per_atom": -0.281, "bulk_modulus_gpa": 16.348, "shear_modulus_gpa": 6.64, "failures": [], "structure_from_the_learned_potential": {"cubic_cell_side_angstrom": 14.363, "positions_angstrom": {"Ge": [[7.881, 0.064, 6.731], [1.288, 6.578, 9.772], [0.744, 12.559, 6.295], [8.451, 9.3, 11.197], [10.154, 4.357, 2.89], [11.415, 9.916, 4.89], [12.875, 5.347, 9.994], [2.602, 11.435, 12.722], [13.801, 11.461, 0.036]], "In": [[12.831, 8.157, 7.646], [9.47, 10.247, 7.649], [4.515, 8.934, 11.431], [7.918, 7.215, 3.716], [4.122, 6.816, 4.492], [5.567, 12.501, 9.207], [4.446, 8.462, 1.534], [4.859, 12.271, 4.956], [13.659, 4.465, 3.876], [0.872, 8.12, 1.748], [3.419, 4.202, 11.585], [2.122, 1.683, 4.62], [13.025, 0.515, 4.326], [1.761, 10.547, 9.127]], "Se": [[8.027, 3.317, 3.389], [11.71, 3.907, 11.461], [0.715, 5.648, 5.68], [10.02, 1.238, 9.275], [1.159, 8.12, 7.983], [11.327, 4.251, 4.927], [1.756, 11.678, 0.524], [6.871, 7.935, 12.351], [10.725, 5.686, 12.745], [5.203, 4.281, 13.406], [8.017, 12.607, 8.232], [2.656, 11.259, 6.327], [2.339, 4.033, 6.135], [1.697, 9.523, 11.641], [1.978, 13.075, 11.123], [5.947, 1.338, 7.282], [11.74, 14.003, 9.5], [14.102, 5.747, 1.624], [10.936, 10.615, 2.683], [13.504, 8.985, 5.249], [3.615, 6.481, 10.243], [7.74, 4.144, 8.528], [10.546, 0.559, 3.579], [14.132, 12.559, 4.176], [3.249, 2.296, 9.888], [0.206, 2.152, 2.944], [9.77, 11.508, 13.999], [10.653, 8.322, 10.982], [2.659, 8.824, 3.544], [1.208, 0.567, 6.894], [5.742, 6.387, 2.412], [3.996, 13.305, 2.787], [2.69, 7.424, 14.265], [8.503, 12.926, 1.035], [7.349, 13.722, 4.501], [1.111, 4.237, 12.909], [4.861, 10.982, 13.079], [12.941, 13.574, 0.8], [1.003, 1.919, 13.475], [11.556, 9.884, 9.368], [7.391, 9.958, 3.394], [5.261, 6.914, 6.787], [11.37, 3.165, 1.213], [13.901, 7.114, 11.298], [14.007, 11.841, 8.27], [13.4, 1.478, 6.718], [13.123, 9.373, 0.923], [6.061, 13.914, 11.304], [11.586, 5.969, 8.151], [7.253, 2.497, 10.175], [13.418, 0.819, 10.699], [9.804, 1.466, 6.93], [13.01, 11.459, 12.158], [6.1, 10.4, 1.38], [4.397, 10.172, 9.059], [3.152, 1.195, 14.01], [3.693, 4.27, 4.195], [10.054, 0.736, 12.705], [8.722, 11.602, 11.872], [7.509, 9.356, 9.052], [5.961, 9.943, 5.281], [9.828, 8.428, 5.783], [0.569, 4.393, 9.214], [4.439, 13.851, 7.163], [7.341, 6.093, 6.044], [8.997, 4.476, 13.686], [9.954, 6.632, 2.248], [10.925, 11.954, 6.118], [7.31, 6.071, 9.917], [7.497, 2.239, 1.378], [4.341, 1.164, 3.494]], "Sn": [[2.295, 4.851, 0.97], [3.752, 0.509, 11.584], [9.78, 1.06, 0.93], [12.299, 13.89, 12.649], [9.565, 12.519, 3.737], [7.204, 4.437, 11.859]]}}, "structure_relaxed_by_dft": {"cubic_cell_side_angstrom": 14.291, "positions_angstrom": {"Ge": [[7.865, 0.21, 6.691], [1.172, 6.489, 9.695], [0.661, 12.445, 6.248], [8.26, 9.273, 11.23], [10.316, 4.311, 2.689], [11.249, 9.837, 4.933], [12.707, 5.186, 9.949], [2.433, 11.281, 12.795], [13.558, 11.477, 0.048]], "In": [[12.579, 8.086, 7.652], [9.352, 10.543, 7.718], [4.238, 8.689, 11.454], [8.055, 6.986, 3.644], [4.34, 6.887, 4.24], [5.846, 12.136, 9.288], [4.608, 8.711, 1.249], [4.741, 12.158, 5.106], [13.78, 4.508, 3.799], [0.974, 8.207, 1.574], [3.393, 4.083, 11.47], [2.25, 1.694, 4.598], [13.004, 0.618, 4.24], [1.544, 10.564, 9.195]], "Se": [[8.109, 3.367, 3.113], [11.584, 3.778, 11.491], [0.947, 5.644, 5.626], [10.175, 1.969, 8.822], [0.982, 8.121, 7.995], [11.423, 4.123, 4.783], [1.565, 11.729, 0.634], [6.717, 7.841, 12.337], [10.736, 5.704, 12.697], [5.088, 4.363, 13.382], [8.315, 12.992, 8.476], [2.491, 11.041, 6.317], [2.662, 4.074, 5.946], [1.435, 9.432, 11.689], [1.871, 12.943, 11.176], [5.872, 1.32, 7.381], [11.525, 14.29, 9.274], [14.08, 5.825, 1.549], [10.64, 10.435, 2.721], [13.316, 8.855, 5.231], [3.53, 6.354, 10.062], [7.656, 3.812, 8.659], [10.499, 0.618, 3.505], [13.957, 12.491, 4.129], [3.211, 2.14, 9.79], [0.378, 2.163, 2.862], [9.74, 11.36, 14.038], [10.392, 8.227, 10.839], [2.82, 8.919, 3.329], [1.3, 0.503, 6.824], [5.928, 6.543, 2.102], [3.779, 13.201, 2.971], [2.778, 7.324, 14.074], [8.522, 12.925, 1.042], [7.279, 13.595, 4.544], [1.063, 4.155, 12.793], [4.643, 10.624, 13.324], [12.727, 13.676, 0.713], [0.974, 1.819, 13.332], [11.405, 9.887, 9.387], [7.437, 9.783, 3.899], [5.585, 6.664, 6.529], [11.519, 3.086, 1.021], [13.722, 6.953, 11.267], [13.762, 11.866, 8.221], [13.51, 1.602, 6.618], [13.019, 9.324, 0.847], [5.971, 13.498, 11.533], [11.364, 5.865, 8.159], [7.109, 2.376, 10.493], [13.338, 0.912, 10.481], [9.775, 1.652, 6.538], [12.865, 11.452, 12.069], [6.384, 10.539, 1.951], [4.136, 10.055, 9.164], [3.132, 1.171, 13.92], [3.848, 4.326, 3.9], [9.891, 0.65, 12.451], [8.69, 11.531, 11.938], [7.296, 9.614, 9.093], [5.828, 9.873, 5.683], [9.643, 8.479, 6.02], [0.469, 4.309, 9.079], [4.503, 13.637, 7.404], [7.426, 5.463, 5.699], [8.936, 4.671, 13.727], [10.221, 6.66, 2.234], [10.925, 11.985, 6.028], [7.172, 5.909, 9.799], [7.603, 2.139, 1.184], [4.459, 1.123, 3.472]], "Sn": [[2.305, 4.815, 0.895], [3.756, 0.379, 11.516], [9.914, 0.99, 0.776], [12.193, 13.913, 12.429], [9.527, 12.522, 3.735], [7.15, 4.503, 11.915]]}}, "run_times": ["melt and quench on a learned NEP in LAMMPS, and an anneal on PET-MAD-S 1.6, 6 runs (100 atoms): 817 to 1,177 s each on 4 vCPUs (AMD EPYC, Intel Xeon).", "r²SCAN+rVV10 relaxation in VASP, 6 runs (100 atoms): 745 to 1,178 s each on 16 vCPUs (AMD EPYC, Intel Xeon).", "r²SCAN response to a field in VASP, 2 runs (100 atoms): 2,898 to 3,257 s each on 16 vCPUs (AMD EPYC).", "r²SCAN+rVV10 force constants in VASP, 2 runs (100 atoms): 442 to 979 s each on 16 vCPUs (AMD EPYC, Intel Xeon).", "r²SCAN+rVV10 elastic constants in VASP, 6 runs (100 atoms): 550 to 1,507 s each on 16 vCPUs (AMD EPYC, Intel Xeon).", "HSE06 levels in VASP, 4 runs (100 atoms): 159 to 303 s each on 16 vCPUs (AMD EPYC, Intel Xeon).", "r²SCAN optical spectrum in VASP, 4 runs (100 atoms): 352 to 738 s each on 16 vCPUs (AMD EPYC, Intel Xeon).", "r²SCAN response to a field in VASP, with no result, 2 runs: 102 to 135 s each on 16 vCPUs (AMD EPYC)."]}